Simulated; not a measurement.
{"formula": "CaNiIrGa2", "space_group": "I-4m2", "property": "Mössbauer parameters", "of": {"nucleus": "193Ir"}, "method": {"name": "r²SCAN", "program": "dft", "known_error": "These runs use's own PAW data, which differ from the ground state's."}, "notes": ["Spin–orbit coupling is left out, which can move the gradients at and beside Ir. In our tests it moved some heavy elements' by next to nothing, and Bi's in Bi₂Se₃ by over half."], "structure": {"cell": {"a": 4.06, "c": 10.496}, "sites": [["Ca", "2a", 0, 0, 0], ["Ni", "2c", 0, 0.5, 0.25], ["Ir", "2d", 0, 0.5, 0.75], ["Ga", "4e", 0, 0, 0.3754]], "relaxed_in": "r²SCAN", "starting_structure": "a calculated one from the Alexandria database"}, "values": {"sites": {"Ir": {"isomer_shift_mm_per_s": 0.08, "quadrupole_splitting_mm_per_s": 0.43, "Vzz_1e21_V_per_m2": 2.8, "asymmetry": 0, "Vzz_axis": "along c"}}}, "ground_state": {"method": "r²SCAN", "program": "dft", "energy_above_hull_meV_per_atom": 26, "magnetic_order": "none"}, "notes_on_the_results": {"notes": ["The parameters are for atoms at rest. Velocities are for the γ ray of 73 keV. The splitting has the sign of eQVzz, for the ground level's tabulated quadrupole moment Q of +751 mb (Stone, IAEA, INDC(NDS)-0833, 2021).", "At Ir, a coarser mesh of k-points changes the quadrupole splitting by 0.03 mm/s.", "By Löwdin's projections in the DFT code, Ir's d orbitals hold 8.14 electrons, and dxy + dx²−y² − (dxz + dyz)/2 − dz² is −0.08, with z along the axis of Vzz. These counts move charge from anions to cations, so they compare only between sites with like neighbours, and to about 0.03 electron. A positive imbalance makes Vzz more positive, but uneven p orbitals, which aren't counted, often outweigh it.", "The isomer shift is against Ir metal, from the density at the nucleus by a straight line that is fitted to the measured shifts of 7 sites. So few sites make the known error itself unsure, and five of them are complex ions, which we calculated in salts of our own choice."]}, "run_times": {"this_property": ["r²SCAN single point with electric field gradients (5 atoms, 4,608 k-points): 62 s on 4 vCPUs (Intel Xeon).", "r²SCAN single point with electric field gradients on a coarser k-mesh as a check (5 atoms, 2,048 k-points): 29 s on 4 vCPUs (Intel Xeon).", "r²SCAN single point (5 atoms, 972 k-points): 18 s on 4 vCPUs (AMD EPYC).", "Together these used 7.3 vCPU-minutes."]}}